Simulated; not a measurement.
{"formula": "Na4P2Se6", "space_group": "Cmce", "property": "large polarons", "method": {"name": "r²SCAN+rVV10, by Fröhlich's model and Feynman's solution of it, from the band masses, the Born charges and the vibrations at Γ, with the response to a field in r²SCAN", "program": "dft", "known_error": "In our tests on six simple semiconductors and halides, the electrons' coupling lay within 20% of the value that follows from measurements in five (listed by Devreese, arXiv:cond-mat/0004497) and was half of it in CuCl (whose measured phonon we took from memory), and holes, edges of d or f bands and compounds of Pb, Bi or Po weren't tested."}, "notes": ["Spin–orbit coupling is left out. Where an edge is made of the levels of Se, other than s levels, it can change that carrier's mass severalfold, and the other values change with the mass.", "Masses are in electron masses, at the polar phonons' energy from each band edge, and α is the Fröhlich coupling. The model leaves out short-range forces, which can trap a carrier whatever its α.", "Here k is in the reciprocal vectors of the cell that is given.", "The remaining notes are on the crystal's structure and ground state.", "The gap in r²SCAN+rVV10 is typically 20 to 30% too narrow, by our tests."], "caution": "Some of these results are doubtful; see the notes after them.", "values": {"electron_frohlich_coupling": 1.27, "electron_polaron_binding_meV": 29, "electron_polaron_mass_m_e": 0.49, "hole_frohlich_coupling": null, "hole_polaron_binding_meV": null, "hole_polaron_mass_m_e": null, "mean_longitudinal_polar_phonon_meV": 23}, "structure": {"cell": {"a": 11.705, "b": 13.168, "c": 7.952}, "sites": [["Na", "8e", 0.25, 0.0277, 0.25], ["Na", "8f", 0, 0.1849, 0.6541], ["P", "8f", 0, 0.0792, 0.0528], ["Se", "8f", 0, 0.0548, 0.3255], ["Se", "16g", 0.1549, 0.1551, 0.964]], "relaxed_in": "r²SCAN+rVV10", "starting_structure": "a calculated one from the Materials Project"}, "ground_state": {"method": "r²SCAN+rVV10", "program": "dft", "energy_above_hull_meV_per_atom": 0, "magnetic_order": "none"}, "notes_on_the_results": {"notes": ["ε∞ is 4.86 and ε₀ is 7.99, and 1/ε∞ − 1/ε₀, as a mean over directions, is 0.0808. The longitudinal polar modes that screen most lie between 14 and 58 meV. One mean stands for them only roughly.", "Electrons, at a point near k = (0, 1, 0.33): the conductivity mass is 0.39, and α uses ⟨√m⟩² = 0.39. Summed over the polar modes, α is 1.27, and with a mean phonon of 23 meV the length √(ħ/2mω) is 20.7 Å. The polaron is bound by 29.3 meV, and its mass is 0.49.", "Holes, at Γ: the conductivity mass is 2.1, and α uses ⟨√m⟩² = 2.2. Summed over the polar modes, α is 3.06, and with a mean phonon of 23 meV the length √(ħ/2mω) is 8.7 Å. The polaron is bound by 72.1 meV, and its mass is 4.3. None of these numbers for the holes counts as a value, since in r²SCAN+rVV10 another valley at the zone-boundary point k = (0, 1, 0), or a flat stretch of the band, lies within 0.05 eV of their edge, and the model leaves that out.", "The lowest vibration at Γ, at 5i cm⁻¹, is too near zero to tell whether the crystal would distort."]}, "run_times": {"this_property": ["r²SCAN+rVV10 finite-difference Γ-point phonons with their ground state (24 atoms, 24 k-points): 4.1 min on 16 vCPUs (AMD EPYC).", "r²SCAN DFPT permittivity and Born charges with their ground state (24 atoms, 24 k-points, further k-points of its own for the field's response): 11 min on 4 vCPUs (AMD EPYC 7R43).", "r²SCAN+rVV10 single point with band energies, 4 runs (24 atoms, 3×3×3 k-mesh): from 6 s (bands at 4 k-points) to 34 s (bands at 106 k-points) on 16 vCPUs (AMD EPYC), summing to 62 s.", "r²SCAN+rVV10 single point with band energies (24 atoms, 3×3×3 k-mesh, bands at 1 k-point): 15 s on 4 vCPUs (AMD EPYC).", "Together these used 2.2 vCPU-hours."]}}